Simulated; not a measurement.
{"formula": "Sn4TeS3", "space_group": "Pm", "property": "band gap", "method": {"name": "HSE06, without phonons or spin–orbit coupling, but for the values that name the coupling", "program": "dft"}, "notes": ["HSE06's band edges were sought on its k-mesh, at points where the ground state's bands lie at or near their edges, and where its own levels pointed to a narrower gap. So a place that symmetry doesn't fix is usually taken from those bands, and is only rough.", "The change that spin–orbit coupling makes to the gap is from HSE06 made self-consistent with it.", "Coordinates of k are in the reciprocal axes of the conventional cell."], "values": {"band_gap_eV": 0.73, "gap_type": "indirect", "valence_top_at": "zone-boundary point k = (0.5, 0, 0)", "conduction_bottom_at": "zone-boundary point k = (0, 0.5, 0)", "least_direct_gap_eV": 1.12, "least_direct_gap_at": "near k = (0.44, 0, −0.28)", "band_gap_with_spin_orbit_eV": 0.7, "least_direct_gap_with_spin_orbit_eV": 1.05}, "structure": {"cell": {"a": 4.664, "b": 4.065, "c": 11.295, "beta": 90.16}, "sites": [["Sn", "1a", 0, 0, 0], ["Sn", "1a", 0.1955, 0, 0.4691], ["Sn", "1b", 0.4037, 0.5, 0.7254], ["Sn", "1b", 0.702, 0.5, 0.2116], ["Te", "1a", 0.8493, 0, 0.7415], ["S", "1a", 0.3414, 0, 0.2413], ["S", "1b", 0.351, 0.5, 0.9572], ["S", "1b", 0.8361, 0.5, 0.4359]], "relaxed_in": "r²SCAN+rVV10", "starting_structure": "a calculated one, made by putting other elements into a structure from the Materials Project or the Crystallography Open Database and relaxing it with the learned potential PET-OMat"}, "ground_state": {"method": "r²SCAN+rVV10", "program": "dft", "energy_above_hull_meV_per_atom": 32, "band_gap_eV": 0.6, "band_gap_with_spin_orbit_eV": 0.56, "magnetic_order": "none"}, "notes_on_the_results": {"on_the_method": {"known_error": "In our tests on 27 semiconductors to which it gave under 1 eV, HSE06 missed the measured gap by 0.2 eV on average."}}, "run_times": {"this_property": ["HSE06 single point with band energies, 2 runs (8 atoms): 13 s (18 k-points, bands at 3 k-points) and 24 s (72 k-points, bands at 6 k-points) on 16 vCPUs (AMD EPYC).", "HSE06+SOC single point with band energies (8 atoms, 18 k-points, bands at 3 k-points): 74 s on 16 vCPUs (AMD EPYC).", "Together these used 30 vCPU-minutes."]}}